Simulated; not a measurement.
{"formula": "Ba5Sr4In4", "space_group": "Cm", "property": "electric field gradients and quadrupole couplings", "method": {"name": "r²SCAN", "program": "dft", "known_error": "These runs use the DFT code's usual PAW data, as the ground state did."}, "notes": ["The gradients are for atoms at rest. Vzz is the tensor's principal value of largest size. A coupling is the size of eQVzz/h, for the isotope's tabulated quadrupole moment Q (Stone, IAEA, INDC(NDS)-0833, 2021). A site's number counts its element's sites in the structure's order.", "Spin–orbit coupling is left out, which can move the gradients at and beside In. In our tests it moved some heavy elements' by next to nothing, and Bi's in Bi₂Se₃ by over half.", "The gradients are those of the magnetic state, whose order, uneven filling of the orbitals or slight distortion can give a site a gradient or an asymmetry that the structure's symmetry forbids. Where it makes a site's atoms differ, the largest is given. An NQR line leaves out the hyperfine field of that order, which would split it.", "The remaining notes are on the crystal's structure and ground state.", "The crystal's structure is within 0.1 Å of space group C2/m."], "caution": "Some of these results are doubtful; see the notes after them.", "values": {"sites": {"Ba1": {"Vzz_1e21_V_per_m2": 4.73, "asymmetry": 0.54, "isotope": "137Ba", "quadrupole_coupling_size_MHz": 27.0, "highest_NQR_line_MHz": 14.1}, "Ba2": {"Vzz_1e21_V_per_m2": 6.13, "asymmetry": 0.8, "isotope": "137Ba", "quadrupole_coupling_size_MHz": 35.0, "highest_NQR_line_MHz": 19.3}, "Ba3": {"Vzz_1e21_V_per_m2": 6.06, "asymmetry": 0.89, "isotope": "137Ba", "quadrupole_coupling_size_MHz": 34.6, "highest_NQR_line_MHz": 19.4}, "Ba4": {"Vzz_1e21_V_per_m2": 4.25, "asymmetry": 0.62, "isotope": "137Ba", "quadrupole_coupling_size_MHz": 24.2, "highest_NQR_line_MHz": 12.9}, "Ba5": {"Vzz_1e21_V_per_m2": 12.9, "asymmetry": 0.51, "isotope": "137Ba", "quadrupole_coupling_size_MHz": 73.5, "highest_NQR_line_MHz": 38.3}, "Sr1": {"Vzz_1e21_V_per_m2": 5.92, "asymmetry": 0.08, "isotope": "87Sr", "quadrupole_coupling_size_MHz": 43.7, "highest_NQR_line_MHz": 7.27}, "Sr2": {"Vzz_1e21_V_per_m2": 5.93, "asymmetry": 0.02, "isotope": "87Sr", "quadrupole_coupling_size_MHz": 43.8, "highest_NQR_line_MHz": 7.29}, "Sr3": {"Vzz_1e21_V_per_m2": 3.75, "asymmetry": 0.5, "isotope": "87Sr", "quadrupole_coupling_size_MHz": 27.7, "highest_NQR_line_MHz": 4.52}, "Sr4": {"Vzz_1e21_V_per_m2": 3.91, "asymmetry": 0.49, "isotope": "87Sr", "quadrupole_coupling_size_MHz": 28.8, "highest_NQR_line_MHz": 4.71}, "In1": {"Vzz_1e21_V_per_m2": 8.26, "asymmetry": 0.4, "Vzz_axis": "at 18° to its shortest bond (to Sr)", "isotope": "115In", "quadrupole_coupling_size_MHz": 154, "highest_NQR_line_MHz": 25.4}, "In2": {"Vzz_1e21_V_per_m2": -8.63, "asymmetry": 0.43, "Vzz_axis": "along b", "isotope": "115In", "quadrupole_coupling_size_MHz": 161, "highest_NQR_line_MHz": 26.4}, "In3": {"Vzz_1e21_V_per_m2": -9.22, "asymmetry": 0.43, "Vzz_axis": "along b", "isotope": "115In", "quadrupole_coupling_size_MHz": 172, "highest_NQR_line_MHz": 28.2}, "In4": {"Vzz_1e21_V_per_m2": 8.33, "asymmetry": 0.41, "Vzz_axis": "at 16° to its shortest bond (to Sr)", "isotope": "115In", "quadrupole_coupling_size_MHz": 155, "highest_NQR_line_MHz": 25.6}}}, "structure": {"cell": {"a": 19.017, "b": 5.812, "c": 13.841, "beta": 131.5}, "sites": [["Ba", "2a", 0, 0, 0], ["Ba", "2a", 0.0894, 0, 0.7739], ["Ba", "2a", 0.2971, 0, 0.3648], ["Ba", "2a", 0.3865, 0, 0.1396], ["Ba", "2a", 0.6921, 0, 0.0689], ["Sr", "2a", 0.0858, 0, 0.3658], ["Sr", "2a", 0.3021, 0, 0.775], ["Sr", "2a", 0.5676, 0, 0.5633], ["Sr", "2a", 0.8184, 0, 0.5751], ["In", "2a", 0.4573, 0, 0.7323], ["In", "2a", 0.6176, 0, 0.2507], ["In", "2a", 0.7685, 0, 0.8884], ["In", "2a", 0.9285, 0, 0.4047]], "relaxed_in": "r²SCAN", "starting_structure": "a calculated one from the Alexandria database"}, "ground_state": {"method": "r²SCAN", "program": "dft", "energy_above_hull_meV_per_atom": 19, "magnetic_order": "antiferromagnetic"}, "notes_on_the_results": {"notes": ["At Ba1, Ba2, Ba3, Ba4, Ba5, Sr1, Sr2, Sr3 and Sr4, a coarser mesh of k-points may change the gradient by up to a quarter, or by 0.04 × 10²¹ V/m² where it is small.", "Where the asymmetry is near 1, Vzz's sign and axis say little.", "The remaining notes are on the crystal's structure and ground state.", "The crystal's relaxation began in space group I4/m with 13 atoms in the primitive cell, and didn't keep that symmetry.", "Only some starts reach its moments, and DFT often gives such a metal moments that the real one lacks, so this one's may not be real.", "Against the structure on which the magnetic orders were first compared, the lowest one's relaxation strains the crystal by up to 4.7% and shifts atoms by up to 0.25 Å."]}, "run_times": {"this_property": ["r²SCAN single point with electric field gradients (26 atoms, 100 k-points, spin-polarised): 6.2 min on 16 vCPUs (Intel Xeon).", "r²SCAN single point with electric field gradients on a coarser k-mesh as a check (26 atoms, 60 k-points, spin-polarised): 5.1 min on 16 vCPUs (Intel Xeon).", "Together these used 3.0 vCPU-hours."]}}